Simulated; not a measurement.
{"formula": "CuGa2AsTe2", "space_group": "I-4m2", "property": "point defect", "of": {"defect": "F on Te's site"}, "method": {"name": "HSE06 supercell at one k-point, with the atoms held where r²SCAN+rVV10 left them after a search in PBEsol, and corrected for its size", "program": "VASP 6.6.1, with our DFT code for the band gap and the permittivities, our DFT code for the step to the valence-band top, and pydefect 0.10.1 for the correction", "known_error": "Twenty donors' levels were 0.13 eV from measured ones on average, but the eight deeper than 0.1 eV were 0.3 off and the worst 1.2. Any check of this hybrid's levels against measurement, here or in the notes, used r²SCAN's step from the supercell's highest filled level to the valence-band top. None was repeated with the hybrid's own step, which is used here. That step is calculated in our DFT code, and is taken to be the same in VASP."}, "notes": ["Only the nearest neighbours are listed, so longer bonds may be left out.", "The remaining notes are on the crystal's structure and ground state.", "The ground state's two gaps alone don't show whether spin–orbit coupling has inverted the bands.", "r²SCAN+rVV10 puts Cu's and Ag's filled d levels too high, so such a compound's gap is typically 0.6 to 1.1 eV too narrow, and can close.", "With spin–orbit coupling a gap in r²SCAN+rVV10 is usually too narrow, unless the bands are inverted, so it needn't be nearer the real one than the gap without."], "caution": "Some of these results are doubtful; see the notes after them.", "values": {"host_band_gap_eV": 0.94, "stable_charges": [1, -1], "transition_levels": [{"charges": "+1/-1", "above_valence_band_eV": 0.6, "below_conduction_band_eV": 0.34}]}, "structure": {"cell": {"a": 4.141, "c": 17.755}, "sites": [["Cu", "2a", 0, 0, 0], ["Ga", "4e", 0, 0, 0.3266], ["As", "2c", 0, 0.5, 0.25], ["Te", "4f", 0, 0.5, 0.582]], "relaxed_in": "r²SCAN+rVV10", "starting_structure": "a calculated one, made by putting other elements into a structure from the Materials Project or the Crystallography Open Database and relaxing it with the learned potential PET-OMat"}, "ground_state": {"method": "r²SCAN+rVV10", "program": "our DFT code", "energy_above_hull_meV_per_atom": 17, "magnetic_order": "none"}, "notes_on_the_results": {"notes": ["Charges from +1 to −3 were calculated, in a supercell of 54 atoms whose images lie 12.4 Å apart. There, at one mean-value k-point, away from Γ, VASP relaxed 16 defect structures with PBEsol, and then, with r²SCAN+rVV10, the best at each charge that the defect held. A relaxation stops, often at its first step in the second functional, once it is predicted to gain under 4 meV more in the first or 8 meV in the second, and that gain is counted. One that runs out of steps may have up to 50 meV left. The size correction (after Kumagai and Oba) uses a static permittivity of 12.3 to 12.5 by axis, from our DFT code's perturbation theory with r²SCAN. That functional gives this crystal a direct gap of only 0.42 eV, so the permittivity is a rough one, from a coarse k-mesh that avoids the points of high symmetry.", "VASP then ran HSE06 on five of the defect's structures and on the perfect cell, with the atoms held. Those are the states that were stable in r²SCAN or might become so, and the hybrid hasn't tested any other charge. The valence-band top is the perfect cell's highest level, moved by HSE06's own step from its k-point to the true top, and the gap of 0.9 eV is HSE06's by our DFT code. These values leave out spin–orbit coupling, which narrows the ground state's gap by 0.15 eV. The step from the perfect cell's highest filled level to the valence-band top is 0.23 eV, by two HSE06 runs in our DFT code on r²SCAN+rVV10's structures: the perfect supercell at its one k-point, and the crystal's own cell on a k-mesh. Having only one k-point shifts that level, usually downwards through the exact exchange, and counting the step from it cancels that error.", "As the Fermi level rises through the gap, the defect's charge goes from +1 to −1. (+1/−1) lies 0.60 eV above the valence-band top and 0.34 eV below the conduction-band bottom. It takes more than one electron at once (negative U), and there the charge 0 lies 0.25 eV higher.", "Counting from the valence-band top, the study from r²SCAN+rVV10's energies, in the same gap, has (+1/−1) at 0.49 eV.", "At a charge of +1, it has 2 Ga at 2.00 to 2.03 Å, where Te had 2 Cu at 2.53 Å and 2 Ga at 2.63 Å (of which 2 Cu are now 3.83 Å away), and lies 1.1 Å off the site. At a charge of −1, it has 1 Ga at 1.86 Å, where Te had 2 Cu at 2.53 Å and 2 Ga at 2.63 Å (of which 2 Cu are now 2.73 to 2.92 Å away and 1 Ga is now 3.44 Å away), and lies 1.1 Å off the site, and one Ga atom has moved 1.2 Å towards the defect's site.", "Not every starting structure settled in the search for a distortion that traps an electron at a charge of +1, so a lower state at a charge of 0 may have been missed."]}, "run_times": {"this_property": ["Our DFT code, r²SCAN single point, 2 runs (6 atoms): 8 s (64 k-points) and 9 s (243 k-points) on 4 vCPUs (AMD EPYC).", "Our DFT code, r²SCAN single point with band energies, 3 runs (6 atoms): from 9 s (147 k-points, bands at 4 k-points) to 16 s (144 k-points, bands at 87 k-points) on 4 vCPUs (AMD EPYC), summing to 38 s.", "Our DFT code, HSE06 single point with band energies (6 atoms, 147 k-points, bands at 4 k-points): 87 s on 16 vCPUs (AMD EPYC).", "Our DFT code, HSE06 single point (6 atoms, 147 k-points): 37 s on 16 vCPUs (AMD EPYC).", "Our DFT code, r²SCAN DFPT permittivity and Born charges with their ground state (6 atoms, 64 k-points): 4.2 min on 4 vCPUs (AMD EPYC).", "Our DFT code, r²SCAN DFPT Γ-point phonons with their ground state (6 atoms, 64 k-points): 18 min on 4 vCPUs (AMD EPYC).", "pydefect, finite-size charge corrections, 21 runs: 2 to 3 s each on 4 vCPUs, summing to 43 s.", "Our DFT code, HSE06 single point of the perfect supercell for the step to the valence-band top (54 atoms, 1 k-point): 36 s on 16 vCPUs (Intel Xeon).", "Our DFT code, HSE06 single point with band edges for the step to the valence-band top (6 atoms, 108 k-points): 11 s on 16 vCPUs (Intel Xeon).", "Its runs, timed or not, include those on the perfect crystal, and the semilocal search for the defect's structures."]}}